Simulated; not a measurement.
{"formula": "Ca2CrO4", "space_group": "Pna2_1", "property": "effective masses", "method": {"name": "r²SCAN+U without spin–orbit coupling or phonons, as the bare bands' conductivity masses, averaged over each edge's carriers at 300 K", "program": "The DFT code and BoltzTraP2 26.3.1"}, "notes": ["A carrier's mass is the harmonic mean over directions.", "The distance to the next band is the least at one k-point, among the states within 0.1 eV of the edge.", "The masses are averaged over magnetic domains.", "The moments are held in their order, which a real crystal may have lost at 300 K. Another order, even of nearly the same energy, can halve or double a heavy mass.", "Values are capped at 50 mₑ. A heavier mass is only rough, and the interpolation's noise can make it far too light.", "These masses can depend strongly on the U, and with the same U two codes differed by a quarter in one of our tests. Real carriers in such a crystal may hop as small polarons, which are left out.", "The remaining notes are on the crystal's structure and ground state.", "In our tests on oxides, the gap in r²SCAN with a U missed measured ones by 0.5 eV on average, and was about as often too wide as too narrow.", "r²SCAN+U can choose the wrong magnetic order, or give one to a crystal that really has none."], "caution": "Some of these results are doubtful; see the notes after them.", "structure": {"cell": {"a": 6.842, "b": 9.593, "c": 5.467}, "sites": [["Ca", "4a", 0.0097, 0.2085, -0.0132], ["Ca", "4a", 0.164, 0.5601, 0], ["Cr", "4a", 0.1811, 0.9179, -0.0015], ["O", "4a", 0.0327, 0.0201, 0.6599], ["O", "4a", 0.1424, 0.5494, 0.4489], ["O", "4a", 0.2071, 0.7695, 0.8076], ["O", "4a", 0.2161, 0.3442, 0.7754]], "relaxed_in": "r²SCAN+U (U = 1 eV on Cr)", "starting_structure": "a guess, made by putting other elements into another crystal's structure, and relaxing or resizing it with learned potentials"}, "values": {"electron_mass_mₑ": "over 50", "electron_masses_by_direction_mₑ": {"along b": "over 50", "along c": "over 50", "along a": "over 50"}, "electron_density_of_states_mass_mₑ": 27, "effective_density_of_conduction_states_at_300_K_per_cm3": 3.5e+21, "distance_to_the_next_conduction_band_of_its_spin_eV": 0.0, "hole_mass_mₑ": 14, "hole_masses_by_direction_mₑ": {"along c": 5.1, "along b": "over 50", "along a": "over 50"}, "hole_density_of_states_mass_mₑ": 13, "effective_density_of_valence_states_at_300_K_per_cm3": 1.2e+21, "distance_to_the_next_valence_band_of_its_spin_eV": 0.0}, "ground_state": {"method": "r²SCAN+U", "program": "dft", "energy_above_hull_meV_per_atom": 42, "magnetic_order": "antiferromagnetic"}, "notes_on_the_results": {"notes": ["Electrons: 100 mₑ along b, 110 along c and 170 along a, with a harmonic mean of 120. Their density-of-states mass, with all bands and valleys, is 27.1 mₑ. At the edge's own wavevector, the next band of its spin lies 0.01 eV higher. Among the states within 0.1 eV of the edge, that vertical distance falls to zero.", "Holes: 5.10 mₑ along c, 110 along b and 210 along a, with a harmonic mean of 14.3. Their density-of-states mass, with all bands and valleys, is 13.1 mₑ. Two bands of one spin meet at the edge, to within 5 meV.", "The gap of these bands, 1.97 eV, is well under HSE06's, 3.63, but HSE06 can overstate the gaps of such compounds, so either may be the nearer.", "The magnetic cell is twice as large as the crystal's primitive cell. That folds the bands, so the next band can be the same one, brought from another wavevector."], "on_the_method": {"known_error": "We have no test on magnets or on bands as narrow as its electrons' and holes', whose masses depend strongly on the functional and the U, and whose real carriers often hop as small polarons."}}, "run_times": {"this_property": ["r²SCAN+U single point with band energies, 7 runs (56 atoms, 64 k-points, spin-polarised): from 3.0 min (bands at 2 k-points) to 12 min (bands at 160 k-points) on 16 vCPUs (Intel Xeon), summing to 56 min.", "BoltzTraP2, band interpolation and Boltzmann transport (56 atoms, 28 bands, 80 irreducible k-points): 8 s on 4 vCPUs (Intel Xeon).", "Together these used 15 vCPU-hours."]}}